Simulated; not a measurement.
{"formula": "Pr2Fe2O3Se2", "space_group": "I4/mmm", "property": "band gap and magnetic moments under pressure", "method": {"name": "r²SCAN, from cells of slightly less and more volume with the shape and atoms relaxed, at 0 K", "program": "our DFT code", "known_error": "In our tests of r²SCAN on nine mostly stiff crystals without moments, the gap's dE/d ln V was on average 1.0 eV from the measured one and its dE/dP 7 meV per GPa, though a soft crystal's error per GPa can be many times that, and those tests say nothing of a magnet's slopes; none of those tests used our PAW files with 4f in the core."}, "notes": ["With 4f held in the core, the band edges are those of the other electrons, and the real crystal may have a 4f level between them.", "The remaining notes are on the crystal's structure and ground state.", "Pr is calculated as trivalent, with its 4f electrons held in the core, so their moment and levels are left out. Its PAW file is pslibrary's, regenerated with an added f projector that was set by agreement with VASP.", "Pr's filled 4f level can really lie above the anions' bands, and narrow the gap greatly.", "r²SCAN can choose the wrong magnetic order, or give one to a crystal that really has none.", "r²SCAN puts the magnetic metals Cr, Fe and Co too low in energy beside many of their compounds, so this crystal's energy above the hull may be too high."], "caution": "Some of these results are doubtful; see the notes after them.", "structure": {"cell": {"a": 4.044, "c": 18.796}, "sites": [["Pr", "4e", 0, 0, 0.1853], ["Fe", "4c", 0, 0.5, 0], ["O", "2a", 0, 0, 0], ["O", "4d", 0, 0.5, 0.25], ["Se", "4e", 0, 0, 0.404]], "relaxed_in": "r²SCAN", "starting_structure": "a calculated one from the Materials Project"}, "values": {"gap_slope_with_pressure_meV_per_GPa": -3.9, "gap_slope_with_log_volume_eV": 0.32, "least_direct_gap_slope_with_log_volume_eV": 0.28, "log_moment_slope_with_log_volume": 0.11, "hydrostatic_bulk_modulus_GPa": 81.7}, "ground_state": {"method": "r²SCAN", "program": "our DFT code", "energy_above_hull_meV_per_atom": 43, "band_gap_eV": 0.63, "magnetic_order_without_4f_moments": "antiferromagnetic"}, "notes_on_the_results": {"notes": ["With 2% less and more volume (steps of 0.02 in ln V), and the shape and atoms relaxed, in the same magnetic order, the pressure changes by +1.70 and −1.57 GPa, which is a bulk modulus of 81.7 GPa. Each 1% of volume changes a by 0.16% and c by 0.68%.", "The r²SCAN gap changes by −7 meV when squeezed and by +6 meV when stretched, so dE/d ln V is 0.32 eV and dE/dP is −3.9 meV per GPa.", "The least direct gap changes by −5 meV when squeezed and by +6 meV when stretched, so its dE/d ln V is 0.28 eV and its dE/dP is −3.4 meV per GPa.", "The integral of the spin density's size, which is 0.83 μB per atom, changes by −0.23% when squeezed and by +0.22% when stretched, so d ln m/d ln V is 0.11.", "A slope of under 1 eV in the volume is within the method's error, so even its sign is unsure.", "The remaining notes are on the crystal's structure and ground state.", "Without a U, the gap in r²SCAN of a compound with moments on an open d shell can be several times too narrow."]}, "run_times": {"this_property": ["Our DFT code, r²SCAN relaxation in a fixed cell, 7 runs (36 atoms, 75 k-points, spin-polarised): from 98 s (2 steps) to 2.3 min (4 steps) on 16 vCPUs (AMD EPYC), summing to 14 min.", "Our DFT code, r²SCAN single point with band energies, 3 runs (36 atoms, 75 k-points, spin-polarised): from 58 s (bands at 26 k-points) to 91 s (bands at 53 k-points) on 16 vCPUs (AMD EPYC), summing to 3.6 min.", "Together these used 4.6 vCPU-hours."]}}